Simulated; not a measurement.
{"formula": "CdZn3O4", "space_group": "P3m1", "property": "phonon spectrum", "method": {"name": "harmonic phonons by finite displacements in r²SCAN", "program": "The DFT code for the forces and phonopy 4.13 for the interpolation, with our own scripts for the force constants and sums", "known_error": "In our tests of r²SCAN on insulators without moments, the highest optical frequency at Γ, without any longitudinal shift, was typically 1.3% from the measured one (91 crystals) and the entropy at 298 K 1.2% (62), with nine in ten within about 6 and 4%, but one soft polar mode was 30% too low."}, "notes": ["The force constants are from frozen waves at 4 distinct wavevectors, on a superlattice that is at least 6 Å across.", "The LO–TO splitting is from Born charges and ε∞ found by perturbation theory with r²SCAN.", "The optical frequencies at Γ are without the shift of the longitudinal modes.", "On a superlattice under 10 Å across the displacements may be off by 5% or more, since it has few of the long waves on which they rest.", "The sums over the modes are given whether or not the crystal survives to each temperature, and leave out anharmonicity and thermal expansion.", "An instability between the calculated wavevectors could be missed, as could a weak one to a uniform strain.", "The Debye temperature is that of a Debye spectrum with the same mean frequency, and can lie far from the usual one, which rests on the sound waves.", "The dispersion's lines are in the reciprocal axes of the conventional cell, and run from Γ up to the wave that doubles the primitive cell. A point with * is interpolated, which is least sure for the lowest branches, and can make a real mode imaginary. At ζ = 0 the longitudinal modes have their shift for that direction. On a superlattice under 10 Å across, a low mode with * can be off by half or more, as one was in our test of HfVGe.", "The remaining notes are on the crystal's structure and ground state.", "The gap of an oxide of Zn, Cd, In or tetravalent Sn in r²SCAN is often half the real one."], "caution": "The crystal's structure or ground state is in some doubt; see the notes after the results.", "values": {"has_imaginary_modes": false, "highest_frequency_cm-1": 581, "optical_frequencies_at_gamma_cm-1": [44, 44, 65, 65, 86, 86, 161, 184, 249, 360, 360, 374, 374, 385, 386, 386, 404, 404, 516, 552, 578], "highest_longitudinal_frequency_at_gamma_cm-1": 581, "frequencies_at_zone_boundary_cm-1": {"A": [23, 23, 35, 35, 66, 66, 86, 86, 87, 99, 218, 240, 362, 362, 370, 370, 390, 390, 403, 403, 494, 552, 556, 581], "M": [51, 75, 96, 98, 114, 122, 129, 153, 205, 230, 248, 252, 394, 411, 414, 426, 443, 445, 458, 494, 506, 514, 525, 536], "L": [51, 75, 97, 97, 114, 127, 129, 145, 209, 231, 247, 251, 397, 407, 408, 433, 441, 442, 465, 488, 509, 515, 525, 535]}, "dispersion_cm-1": {"(ζ, 0, 0)": {"ζ = 0": [0, 0, 0, 44, 44, 65, 65, 86, 86, 161, 184, 249, 360, 374, 374, 385, 386, 386, 401, 404, 513, 516, 552, 578], "ζ = 1/8*": [27, 33, 53, 70, 75, 89, 94, 97, 120, 160, 181, 243, 365, 380, 380, 393, 398, 406, 409, 417, 508, 516, 545, 569], "ζ = 1/4*": [40, 61, 75, 93, 94, 108, 111, 145, 167, 194, 205, 231, 377, 393, 394, 407, 422, 423, 436, 451, 504, 515, 531, 552], "ζ = 3/8*": [48, 74, 92, 95, 109, 114, 124, 159, 198, 221, 236, 241, 389, 405, 408, 421, 437, 438, 454, 482, 506, 515, 524, 540], "ζ = 1/2": [51, 75, 96, 98, 114, 122, 129, 153, 205, 230, 248, 252, 394, 411, 414, 426, 443, 445, 458, 494, 506, 514, 525, 536]}, "(ζ, ζ, 0)": {"ζ = 0": [0, 0, 0, 44, 44, 65, 65, 86, 86, 161, 184, 249, 360, 374, 374, 385, 386, 386, 401, 404, 513, 516, 552, 578], "ζ = 1/6*": [64, 66, 85, 101, 103, 118, 133, 147, 171, 200, 210, 228, 389, 397, 404, 414, 429, 431, 442, 457, 502, 512, 526, 546], "ζ = 1/4*": [58, 74, 101, 111, 135, 146, 159, 170, 197, 212, 231, 234, 407, 421, 426, 436, 451, 455, 460, 474, 498, 504, 513, 529], "ζ = 1/3*": [48, 70, 118, 124, 125, 165, 183, 194, 198, 205, 231, 231, 410, 434, 450, 450, 456, 463, 475, 476, 489, 494, 499, 519], "ζ = 1/2": [51, 75, 96, 98, 114, 122, 129, 153, 205, 230, 248, 252, 394, 411, 414, 426, 443, 445, 458, 494, 506, 514, 525, 536]}, "(0, 0, ζ)": {"ζ = 0": [0, 0, 0, 44, 44, 65, 65, 86, 86, 162, 185, 249, 360, 360, 374, 374, 386, 386, 404, 404, 493, 552, 553, 581], "ζ = 1/8*": [7, 7, 24, 43, 43, 65, 65, 86, 86, 152, 193, 248, 361, 361, 374, 374, 387, 387, 404, 404, 493, 552, 553, 581], "ζ = 1/4*": [14, 14, 40, 40, 47, 65, 65, 86, 86, 135, 204, 246, 361, 361, 372, 372, 388, 388, 403, 403, 493, 552, 555, 581], "ζ = 3/8*": [21, 21, 37, 37, 65, 65, 70, 86, 86, 115, 214, 242, 362, 362, 371, 371, 389, 389, 403, 403, 494, 552, 556, 581], "ζ = 1/2": [23, 23, 35, 35, 66, 66, 86, 86, 87, 99, 218, 240, 362, 362, 370, 370, 390, 390, 403, 403, 494, 552, 556, 581]}}, "density_of_states": {"bin_width_cm-1": 40, "percent_of_modes": [1, 10, 12, 10, 5, 10, 2, 0, 0, 6, 16, 10, 10, 7, 1]}, "mean_frequency_cm-1": 298, "mean_frequency_by_element_cm-1": {"Cd": 125, "Zn": 180, "O": 429}, "debye_temperature_of_the_mean_frequency_K": 571, "widest_gap_cm-1": 108, "branch_groups": [{"branches": 12, "range_cm-1": [0, 252], "kinetic_energy_percent": {"Zn": 68, "Cd": 23}}, {"branches": 12, "range_cm-1": [360, 581], "kinetic_energy_percent": {"O": 91}}], "zero_point_energy_meV_per_atom": 55.4, "vibrational_free_energy_meV_per_atom": {"50 K": 55, "100 K": 52, "200 K": 39, "298 K": 18, "600 K": -84, "1000 K": -277}, "vibrational_entropy_J_per_K_mol_atoms": {"50 K": 2.7, "100 K": 7.6, "200 K": 16.8, "298 K": 24.2, "600 K": 39.8, "1000 K": 52.1}, "isochoric_heat_capacity_J_per_K_mol_atoms": {"50 K": 4.8, "100 K": 9.8, "200 K": 16.8, "298 K": 20.4, "600 K": 23.6, "1000 K": 24.4}, "isochoric_specific_heat_at_298_K_J_per_g_K": 0.438, "mean_on_site_force_constant_N_per_m": {"Cd": 181, "Zn": 162, "O": 185}, "rms_displacement_along_one_axis_at_298_K_Å": {"Cd": 0.119, "Zn": 0.095, "O": 0.099}, "rms_displacement_along_one_axis_at_0_K_Å": {"Cd": 0.044, "Zn": 0.044, "O": 0.056}, "rms_displacement_by_axis_at_298_K_Å": {"Cd": {"c": 0.122, "perpendicular to c": 0.117}, "Zn": {"c": 0.1, "perpendicular to c": 0.093}, "O": {"c": 0.102, "perpendicular to c": 0.098}}}, "structure": {"cell": {"a": 3.299, "c": 10.877}, "sites": [["Cd", "1a", 0, 0, 0], ["Zn", "1a", 0, 0, 0.4951], ["Zn", "1b", "1/3", "2/3", 0.2587], ["Zn", "1b", "1/3", "2/3", 0.7311], ["O", "1a", 0, 0, 0.2029], ["O", "1a", 0, 0, 0.6755], ["O", "1b", "1/3", "2/3", 0.4393], ["O", "1b", "1/3", "2/3", 0.9098]], "relaxed_in": "r²SCAN", "starting_structure": "a calculated one from the Materials Project"}, "ground_state": {"method": "r²SCAN", "program": "dft", "energy_above_hull_meV_per_atom": 56, "magnetic_order": "none"}, "notes_on_the_results": {"notes": ["The zone's boundary is listed only where a wave doubles the cell. The softest mode there has 50% of its kinetic energy on Zn, 34% on Cd and 16% on O, and moves the atoms mostly perpendicular to c.", "The remaining notes are on the crystal's structure and ground state.", "Another structure of this formula, one from Alexandria in space group Pmn2_1, lies 31 meV per atom below the crystal."]}, "run_times": {"this_property": ["r²SCAN single point, 57 runs: from 14 s (8 atoms, 648 k-points) to 42 s (16 atoms, 324 k-points) on 16 vCPUs (AMD EPYC), summing to 24 min.", "r²SCAN DFPT permittivity and Born charges with their ground state (8 atoms, 484 k-points, 2,800-point k-mesh for the density and further k-points of its own for the field's response): 4.9 min on 4 vCPUs (AMD EPYC 9R45).", "phonopy, phonon spectrum and thermal properties from given force constants (8 atoms): 3 s on 4 vCPUs (AMD EPYC).", "phonopy, phonon density of states from given force constants (8 atoms): 2 s on 4 vCPUs (AMD EPYC).", "phonopy, phonon dispersion from given force constants (8 atoms): 2 s on 4 vCPUs (AMD EPYC).", "Together these used 6.8 vCPU-hours."]}}